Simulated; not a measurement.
{"formula": "Ba3Zn4Sn2", "space_group": "C2/m", "property": "magnetic moments under pressure", "method": {"name": "r²SCAN, from cells of slightly less and more volume with the shape and atoms relaxed, at 0 K", "program": "dft", "known_error": "In our tests of r²SCAN on three strongly magnetic metals, the net moment's fall with pressure was within 12% of the measured one in two of them, but three times too small in YFe₂, and in 29 crystals whose d ln m/d ln V was 1 or more, another meta-GGA found no magnetic order in half, and typically differed by a factor of two in the rest."}, "notes": ["The values leave out spin–orbit coupling."], "caution": "The crystal's structure or ground state is in some doubt; see the notes after the results.", "values": {"log_moment_slope_with_log_volume": 1.23, "hydrostatic_bulk_modulus_GPa": 35.8}, "structure": {"cell": {"a": 12.709, "b": 4.642, "c": 9.509, "beta": 99.33}, "sites": [["Ba", "2a", 0, 0, 0], ["Ba", "4i", 0.3349, 0, 0.334], ["Zn", "4i", 0.0533, 0, 0.3927], ["Zn", "4i", 0.2742, 0, 0.9464], ["Sn", "4i", 0.3879, 0, 0.7226]], "relaxed_in": "r²SCAN", "starting_structure": "a guess, made by putting other elements into a known structure and scaling its cell"}, "ground_state": {"method": "r²SCAN", "program": "dft", "energy_above_hull_meV_per_atom": 65, "magnetic_order": "ferromagnetic"}, "notes_on_the_results": {"notes": ["With 2% less and more volume (steps of 0.02 in ln V), and the shape and atoms relaxed, in the same magnetic order, the pressure changes by +0.74 and −0.69 GPa, which is a bulk modulus of 35.8 GPa. Each 1% of volume changes a by 0.39%, b by 0.25% and c by 0.31%, and the angles too.", "The integral of the spin density's size, which is 0.09 μB per atom, changes by −2.62% when squeezed and by +2.28% when stretched, so d ln m/d ln V is 1.23. The net moment changes by −0.017 and +0.015 μB per formula unit.", "The remaining notes are on the crystal's structure and ground state.", "DFT often gives a metal weak moments that the real one lacks, so this one's may not be real."]}, "run_times": {"this_property": ["r²SCAN relaxation in a fixed cell, 7 runs (9 atoms, 384 k-points, spin-polarised): from 38 s (2 steps) to 3.9 min (3 steps) on 16 vCPUs, summing to 13 min."]}}